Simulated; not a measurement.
{"formula": "Ni2HfSi", "space_group": "P6_3/mmc", "property": "magnetic moments under pressure", "method": {"name": "r²SCAN, from cells of slightly less and more volume with the shape and atoms relaxed, at 0 K", "program": "dft", "known_error": "In our tests of r²SCAN on three strongly magnetic metals, the net moment's fall with pressure was within 12% of the measured one in two of them, but three times too small in YFe₂, and in 29 crystals whose d ln m/d ln V was 1 or more, another meta-GGA found no magnetic order in half, and typically differed by a factor of two in the rest."}, "notes": ["The values leave out spin–orbit coupling."], "caution": "The crystal's structure or ground state is in some doubt; see the notes after the results.", "values": {"log_moment_slope_with_log_volume": null, "hydrostatic_bulk_modulus_GPa": 195}, "structure": {"cell": {"a": 3.933, "c": 8.043}, "sites": [["Ni", "4f", "1/3", "2/3", 0.5814], ["Hf", "2c", "1/3", "2/3", 0.25], ["Si", "2a", 0, 0, 0]], "relaxed_in": "r²SCAN", "starting_structure": "a calculated one from the Alexandria database"}, "ground_state": {"method": "r²SCAN", "program": "dft", "energy_above_hull_meV_per_atom": 44, "magnetic_order": "ferromagnetic", "kind_of_order_is_decided_in_this_method": false}, "notes_on_the_results": {"notes": ["With 2% less and more volume (steps of 0.02 in ln V), and the shape and atoms relaxed, in the same magnetic order, the pressure changes by +4.08 and −3.74 GPa, which is a bulk modulus of 195 GPa. Each 1% of volume changes a by 0.30% and c by 0.41%.", "The moments are too weak for a slope, at 0.049 μB per atom. From the squeezed cell to the stretched one, the integral of the spin density's size is 0.033, 0.049 and 0.060 μB per atom.", "The remaining notes are on the crystal's structure and ground state.", "The magnetic order is undecided, since the lowest states are too close to rank with confidence. DFT often gives a metal weak moments that the real one lacks, so this one's may not be real."]}, "run_times": {"this_property": ["r²SCAN relaxation in a fixed cell, 5 runs (8 atoms, 1,014 k-points, spin-polarised): from 15 s (1 step) to 22 s (3 steps) on 16 vCPUs (AMD EPYC), summing to 87 s."]}}